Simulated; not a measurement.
{"formula": "Zr3NbCo8", "space_group": "R3m", "property": "magnetocrystalline anisotropy and orbital moments", "method": {"name": "r²SCAN with spin–orbit coupling, in the projected form, by second variation, summed by tetrahedra, without the spins' canting", "program": "dft", "known_error": "On 20 ferromagnetic metals in our tests, given their measured structures and orders, it had the measured easy direction for 16 and the anisotropy constant within a factor of two for 10, but another order can reverse its sign. r²SCAN has no unique form for spins that can tilt. On 60 random magnets with small cells, in the DFT code but with smearing, older PAW data and coarser k-meshes, the spin–orbit part in its multicollinear form, which we trust less, differed from the projected form's by a median of 21%, and had the other sign for 6."}, "notes": ["The anisotropy field is 2K/M, the magnetic hardness is √(K/μ₀M²), and the bound on the energy product is for a coercivity as large as that field.", "The anisotropy is for 0 K, and includes the dipolar energy. We haven't tested the orbital moments against measurements.", "An element's sites are numbered as they come in the structure.", "The remaining notes are on the crystal's structure and ground state.", "r²SCAN puts the magnetic metals Cr, Fe and Co too low in energy beside many of their compounds, so one that has been made can seem unstable, most of all where that element is among its competing phases.", "r²SCAN can give a metal moments that are too large, or that the real one lacks, and can choose the wrong order."], "values": {"anisotropy_constant_MJ_per_m3": 0.62, "anisotropy_energy_meV_per_magnetic_atom": 0.08, "easy_axis": "c", "direction_is_clear_of_the_k_point_error": true, "anisotropy_field_T": 2.3, "magnetic_hardness_parameter": 1.31, "bound_on_the_energy_product_kJ_per_m3": 91, "spin_magnetisation_T": 0.68, "orbital_moments_μB": {"spins along c": {"Zr1": -0.017, "Zr2": -0.02, "Zr3": -0.02, "Nb": -0.011, "Co1": 0.096, "Co2": 0.09, "Co3": 0.072, "Co4": 0.07}, "spins along a": {"Zr1": -0.02, "Zr2": -0.02, "Zr3": -0.019, "Nb": -0.01, "Co1": 0.067, "Co2": 0.066, "Co3": 0.077, "Co4": 0.079}}}, "structure": {"cell": {"a": 4.881, "c": 23.91}, "sites": [["Zr", "3a", 0, 0, 0], ["Zr", "3a", 0, 0, 0.1272], ["Zr", "3a", 0, 0, 0.5068], ["Nb", "3a", 0, 0, 0.6311], ["Co", "3a", 0, 0, 0.3152], ["Co", "3a", 0, 0, 0.8157], ["Co", "9b", 0.1666, 0.8334, 0.8992], ["Co", "9b", 0.1669, 0.8331, 0.3987]], "relaxed_in": "r²SCAN", "starting_structure": "a calculated one, made by putting other elements into a structure from the Materials Project or the Crystallography Open Database and relaxing it with the learned potential PET-OMat"}, "ground_state": {"method": "r²SCAN", "program": "dft", "energy_above_hull_meV_per_atom": 58, "magnetic_order": "ferromagnetic"}, "notes_on_the_results": {"notes": ["Spin–orbit coupling is added to the collinear state by second variation. In r²SCAN the spin moments within atomic spheres are Zr1 −0.17, Zr2 −0.36, Zr3 −0.27, Nb 0.18, Co1 1.50, Co2 1.35, Co3 1.44, Co4 1.44 μB. The magnetic atoms are taken to be those of Co1, Co2, Co3 and Co4.", "The easy axis is c. Spins at right angles to it, along a, cost 0.080 meV per magnetic atom more, so K = 0.62 MJ/m³, to within about 0.08 from the k-points and how they are summed.", "In meV per magnetic atom, the energy along a less that along c is made of +0.059 from spin–orbit coupling in second variation with smearing, +0.021 from removing the smearing and +0.000 from the dipolar fields between the atoms (without a sample's shape). Half the change in each element's spin–orbit energy is Zr +0.017, Nb −0.007, Co +0.048. That splits what two elements cause together equally between them, and would add up to the first part if second order were exact.", "Orbital moments are means over a site's atoms, projected on orthogonalised (Löwdin) atomic orbitals, in second variation, and positive where parallel to the atom's spin.", "The dipolar part is summed over the spin density of the run without spin–orbit coupling. It leaves out each atom's field on itself, taking an atom to be all the points that lie nearest to it.", "In its projected form, r²SCAN sees the spin density only along the direction that is being tested, so a tilt of the spins away from that direction has no exchange field. Symmetry lets the spins cant when they lie along some of these directions. The projected form leaves out the energy of that canting, which can exceed the whole anisotropy, and reverse its sign.", "The finest k-mesh has 6,912 points. The directions' energies are summed on it by tetrahedra, which have no smearing but converge more slowly with the k-mesh. The density, the spin and orbital moments and the elements' shares have a Gaussian smearing of 0.1 eV. The PAW data and the cutoff, of 561 eV, are the defaults of the DFT code."]}, "run_times": {"this_property": ["r²SCAN single point (12 atoms, 256 k-points, spin-polarised): 34 s on 8 vCPUs (Intel Xeon).", "NumPy and SciPy, dipolar sum over the spin density: 5 s on 8 vCPUs (Intel Xeon).", "r²SCAN single point with force-theorem magnetic anisotropy, continued from the converged state, 2 runs (12 atoms, 256 k-points, spin-polarised): 3.8 min (2,048-point k-mesh for the non-self-consistent bands) and 10 min (6,912-point k-mesh for the non-self-consistent bands) on 8 vCPUs (Intel Xeon).", "Together these used 2.0 vCPU-hours."]}}